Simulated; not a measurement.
{"molecule": "Sc(OMe)", "what": "The cross section and rate for the ionisation of methoxoscandium by electrons, with its polarisability, in the gas", "formula": "CH3OSc", "ligands": {"OMe": "methoxo"}, "about": "Each species is calculated as one molecule in vacuum, in its lowest form found. Molecules are chosen to fill series, and some have never been made.", "series": ["The ions of M(OMe), in the gas", "The ions of ScX, in the gas", "The ions of Sc(OMe)ₙ, in the gas"], "method": {"structure": "The lowest form found of the neutral, a singlet, from starts that the learned potential OrbMol-v2 proposed. It was relaxed in ωB97X-D3(BJ), in PySCF.", "cross_section": "The binary-encounter-Bethe (BEB) model of Kim and Rudd (Phys. Rev. A 50, 3954), a formula with no fitted constant, on the binding and kinetic energies of Hartree–Fock orbitals from PySCF 2.15.1. Those are in def2-TZVP. The level with the largest share (82%) of the orbital that ωB97X-D3(BJ)'s ion lacks is moved to ωB97M-V's vertical ionisation energy, as is any that lies above that, and the others keep Hartree–Fock's energies, which are often too deep. The rates depend strongly on those levels, so they're rougher than the peak. It's the total over all the ions that a collision gives, but leaves out excitation followed by autoionisation. Orbitals of like energies are listed together. Atoms beyond Ne have that basis uncontracted, and SBKJC core potentials, after Huo and Kim (Chem. Phys. Lett. 319, 576). Ionisation from those cores is left out.", "on_G₀W₀'s_levels": "The same sum, on ωB97X-D3(BJ)'s orbitals in that basis, with their binding energies from PySCF's G₀W₀ (density-fitted, by analytic continuation), and with no level moved. Each estimates a band of the photoelectron spectrum, without spin–orbit coupling, though beyond about 20 eV a real band often breaks up into satellites. Levels that DFT puts deeper than 40 eV only keep DFT's energies, and are marked so. A level's make-up is Löwdin's, in the free atoms' orbitals. Each spin has levels of its own, which only roughly stand for the ion's multiplets.", "dipole_and_polarisability": "ωB97M-V without its VV10 term, in PySCF, with all electrons in x2c-TZVPPall and diffuse functions. The polarisability is the electronic part alone, from the dipole in small static fields."}, "checks_against_measurements": ["On 1 measured peak cross section of a transition metal's compound, BEB on Hartree–Fock's levels is off by 0.30 Å² (2.0%), but that is too few to judge. BEB on G₀W₀'s levels is off by 9.7%.", "The rates, and the cross sections away from the peak, aren't checked.", "On 23 measured first photoelectron bands of transition metals' compounds (mostly closed shells), G₀W₀ is off by a mean of 0.25 eV (2.6%) and at most 0.7 eV, which passes the limit of 5% that was set beforehand. Their deeper levels aren't checked.", "On 16 measured polarisabilities (of hydrides, halides, three metallocenes and OsO4), ωB97M-V is off by a mean of 0.31 Å³ (3.6%), which passes the limit of 6% that was set beforehand, as do its trends. It had no case like this one, so this counts as unchecked."], "doubts": ["Some of these results are doubtful; see the notes after them."], "vertical_ionisation_energy_eV": {"ωB97M-V": 6.12, "PBE0-D3(BJ)": 5.97, "r²SCAN-D4": 5.88, "B2GP-PLYP-D3(BJ)": 6.26, "CCSD(T)": 6.54}, "Hartree–Fock_orbitals_[binding_eV,kinetic_eV,electrons]": [[6.3, 14.1, 2, "moved to the ionisation energy"], [12.3, 50.4, 4], [16.9, 36.0, 4], [16.9, 52.3, 2], [24.7, 44.7, 2], [35.5, 72.2, 2], [45.3, 57.3, 6], [73.1, 32.7, 2], [306.8, 436.0, 2], [559.0, 794.4, 2]], "BEB_cross_section_Å²": {"8 eV": 1.31, "10 eV": 2.5, "12 eV": 3.37, "15 eV": 4.59, "20 eV": 6.24, "30 eV": 8.24, "50 eV": 9.42, "70 eV": 9.44, "100 eV": 8.9, "200 eV": 6.9, "500 eV": 4.02, "1000 eV": 2.44}, "its_peak": {"eV": 60, "Å²": 9.5}, "BEB_rate_coefficient_for_Maxwellian_electrons_m³_per_s": {"kT = 2 eV": {"value": 2.8e-15, "with_the_methods'_highest_and_lowest_ionisation_energies": [2e-15, 3.3e-15]}, "kT = 3 eV": {"value": 1e-14, "with_the_methods'_highest_and_lowest_ionisation_energies": [8.1e-15, 1.2e-14]}, "kT = 5 eV": {"value": 3.4e-14, "with_the_methods'_highest_and_lowest_ionisation_energies": [2.9e-14, 3.8e-14]}, "kT = 10 eV": {"value": 1e-13, "with_the_methods'_highest_and_lowest_ionisation_energies": [9.4e-14, 1.1e-13]}}, "on_G₀W₀'s_levels": {"G₀W₀_levels_[binding_eV,kinetic_eV,electrons,make-up]": [[6.1, 21.6, 2, "77% Sc 4s"], [10.9, 54.1, 4, "65% O 2p"], [15.3, 57.8, 2, "56% O 2p, 21% C 2p"], [15.5, 33.2, 4, "48% C 2p, 24% H 1s"], [22.0, 46.8, 2, "36% C 2s, 32% H 1s"], [30.1, 72.0, 2, "62% O 2s"], [39.4, 56.6, 6, "98% Sc 3p"], [62.2, 32.3, 2, "99% Sc 3s", "DFT's"], [280.7, 435.6, 2, "99% C 1s", "DFT's"], [522.7, 793.8, 2, "100% O 1s", "DFT's"]], "BEB_cross_section_Å²": {"8 eV": 1.08, "10 eV": 2.06, "12 eV": 2.97, "15 eV": 4.22, "20 eV": 6.15, "30 eV": 8.46, "50 eV": 10.0, "70 eV": 10.2, "100 eV": 9.71, "200 eV": 7.59, "500 eV": 4.45, "1000 eV": 2.7}, "its_peak": {"eV": 64, "Å²": 10.2}, "BEB_rate_coefficient_for_Maxwellian_electrons_m³_per_s": {"kT = 2 eV": 2.4e-15, "kT = 3 eV": 9.1e-15, "kT = 5 eV": 3.2e-14, "kT = 10 eV": 1e-13}, "agreement": "Its first level, at 6.07 eV, is 1% below ωB97M-V's vertical ionisation energy. Its peak is 7% above that on Hartree–Fock's levels, and its rate at kT = 3 eV is 11% below theirs."}, "in_ωB97M-V": {"dipole_moment_D": 0.43, "mean_polarisability_Å³": 18.6}, "atoms_in_ωB97X-D3(BJ)_Å": "Sc 0.000 0.000 0.000; C 0.058 1.666 -2.735; O 0.031 0.933 -1.542; H 0.003 2.738 -2.520; H 0.984 1.463 -3.281; H -0.792 1.390 -3.367", "notes_on_the_results": {"doubts": ["ωB97M-V is 0.42 eV from CCSD(T) for the vertical ionisation energy, so the main value is unsure.", "In the reference determinant of CCSD(T), Sc(OMe) is a mixture of spins (⟨S²⟩ is 0.22, against 0.00 for a pure singlet), which makes CCSD(T) and B2GP-PLYP-D3(BJ) less sure.", "The lowest state of Sc(OMe)⁺ at the neutral's structure differs from the neutral's by more than one electron's orbital, so a spectrum's first strong band may be another's."]}, "run_times": ["ωB97X-D3(BJ) relaxations of a neutral species, with its vibrations, and its single points in four functionals and with spin–orbit coupling, and its ions at that structure, its Hartree–Fock orbitals and its dipole in small fields, in PySCF (6 atoms): 415 s on 4 vCPUs (AMD EPYC).", "ωB97X-D3(BJ) single points of a neutral and its cation, with the neutral's Hartree–Fock orbitals and G0W0 levels, in PySCF (6 atoms): 57 s on 4 vCPUs (AMD EPYC)."]}